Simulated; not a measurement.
{"material": "TaB₂ on GaN(000-1)", "family": "contacts to nitride semiconductors", "design": {"semiconductor": "GaN", "face": "(000-1)", "contact": "TaB2"}, "name": "TaB₂ on GaN(000-1)", "semiconductor": "GaN", "semiconductor_face": "(000-1)", "contact": "TaB2", "contact_structure": "AlB₂ type", "contact_space_group": "P6/mmm", "spin": "none, so any magnetic order is left out", "terminating_element": null, "segregated_element": null, "method": "Periodic cells of alternating semiconductor and contact, each with two interfaces and its own orientation of the contact, which takes the strain. The learned potential PET-MAD chose each cell's endings and arrangement. Our DFT code then relaxed all but the semiconductor's middle in r²SCAN (PAW, 480 eV). A barrier joins r²SCAN's Fermi level to the bulk's HSE06 band edges through the electrostatic potential in that middle, with spin–orbit coupling in the valence edge. It is the named face's, and the interface energy is the mean of that face's and the opposite one's. The interface energy is against the bulk semiconductor and the strained contact, whose strain energy is the learned potential's, at the chemical potentials given, which are in the middle of any range that is left free, and against the pure element for any added atoms. That with no reservoir has each cell at the potentials that favour it least, of those that the two crystals allow. A relaxation has settled once its forces are under 0.12 eV/Å and the next step promises under 0.03 eV, or once they are under 0.35 eV/Å and two steps have gained under 0.03 eV.", "check_against_measurements": {"summary": "This method failed its comparison with measurements on such contacts. Against published electron barriers of 13 contacts on GaN and AlN, it was 1.16 eV off (root mean square), though studies of n-type and p-type layers differ by more than that among themselves. Within one study, the difference between two contacts was 1.00 eV off, which is worse than the 0.42 eV of predicting none. AlGaN₂, BN, most compounds and interface energies are unchecked. That comparison came before the search was made to favour stoichiometric faces, and a rerun of most of its cases was still worse than predicting none. The calculated gaps of GaN and AlN are 3.15 and 5.61 eV, against a measured 3.43 (Liu et al., MRS Proceedings) and 6.02 (Physical Review B 82, 075208, 2010). So these values are this method's, and aren't known to be a real contact's.", "properties": {}}, "notes": ["with one cell, the barrier is that of the arrangement found, and another search could give a different one", "on this polar face the barrier is rough, as the potential's slope in the semiconductor's middle is followed in a straight line to the face", "every interface is clean and at 0 K; the search lets the outer 3 to 4 Å of each crystal mix, which for a reactive metal can take up most or all of the contact, as that may be only 11 Å thick", "the search is short and can miss the lowest arrangement, and the barriers have no image lowering or band bending", "the k-mesh is shifted to leave out the zone's centre, so states at a band's very edge aren't sampled; a negative barrier means that the Fermi level lies in the band, and its size is rough", "VASP supplied the band edges' small steps from the k-mesh to the true extrema, and the spin–orbit shift", "in choosing the cells, any more or less N than a stoichiometric face has was priced at whichever end of the semiconductor's range of chemical potentials favours it least", "the search could add or remove outer atoms, so the element that meets the contact needn't be the one that usually ends this face"], "caution": "Some of these results are doubtful; see the notes after them.", "electron_barrier_eV": 0.9, "hole_barrier_eV": 2.25, "hse06_band_gap_eV": 3.15, "interface_energy_J_per_m2": 0.01, "interface_energy_with_no_reservoir_J_per_m2": 1.53, "values_are": "means over the cells", "cells_without_a_result": 0, "barrier_standard_error_eV": 0.27, "barrier_standard_error_is": "from the 0.27 eV by which such a contact's cells usually scatter", "chemical_potentials_against_the_elements_eV": {"Ga": -0.65, "N": -0.65, "Ta": -1.02, "B": -0.51}, "cells": [{"contact_face": "(0001)", "contact_strains_percent": [3.2, 3.2], "area_angstrom2": 26.4, "formula": "B24Ga24N27Ta15", "electron_barrier_eV": 0.9, "hole_barrier_eV": 2.25, "interface_energy_J_per_m2": 0.01, "rough_electron_barrier_at_the_opposite_face_eV": 1.6, "k_mesh": [6, 6, 1], "largest_force_eV_per_angstrom": 0.072, "relaxation_settled": true, "thickest_mixed_layer_angstrom": 0.0, "contact_atoms": 39, "contact_atoms_over_3.6_angstrom_from_the_semiconductors": 27, "structure_from_the_learned_potential": {"lattice_angstrom": [[4.783, 2.761, 0.0], [-4.783, 2.761, 0.0], [1.596, 0.934, 36.908]], "species": ["Ta", "Ta", "Ta", "B", "B", "B", "B", "B", "B", "Ta", "Ta", "Ta", "N", "N", "N", "Ga", "Ga", "Ga", "N", "N", "N", "Ga", "Ga", "Ga", "N", "N", "N", "Ga", "Ga", "Ga", "N", "N", "N", "Ga", "Ga", "Ga", "N", "N", "N", "Ga", "Ga", "Ga", "N", "N", "N", "Ga", "Ga", "Ga", "N", "N", "N", "Ga", "Ga", "Ga", "N", "N", "N", "Ga", "Ga", "Ga", "N", "N", "N", "Ta", "Ta", "Ta", "B", "B", "B", "B", "B", "B", "Ta", "Ta", "Ta", "B", "B", "B", "B", "B", "B", "Ta", "Ta", "Ta", "B", "B", "B", "B", "B", "B"], "cartesian_positions_angstrom": [[1.593, 2.758, -14.43], [4.781, 2.758, -14.43], [-1.595, 2.758, -14.43], [-3.19, 3.679, -12.812], [-0.001, 3.679, -12.812], [3.187, 3.679, -12.812], [1.594, 4.598, -12.773], [-0.0, 1.836, -12.773], [-1.594, 4.598, -12.773], [-1.593, 2.758, -11.161], [1.595, 2.758, -11.16], [0.001, 5.52, -11.16], [-3.188, 3.677, -10.021], [0.0, 3.677, -10.021], [3.188, 3.677, -10.021], [1.595, 0.917, -8.089], [0.001, 3.678, -8.089], [3.189, 3.678, -8.089], [-1.594, 2.758, -7.464], [-0.0, -0.004, -7.464], [1.594, 2.757, -7.464], [-1.594, 2.761, -5.506], [0.001, -0.001, -5.506], [1.595, 2.761, -5.506], [-3.189, 3.681, -4.875], [3.188, 3.681, -4.875], [-0.0, 3.68, -4.875], [-3.188, 3.682, -2.917], [3.188, 3.682, -2.917], [0.0, 3.682, -2.917], [-1.594, 2.761, -2.277], [0.0, 0.0, -2.277], [1.594, 2.761, -2.277], [-1.594, 2.761, -0.32], [0.0, 0.0, -0.32], [1.594, 2.761, -0.32], [-3.188, 3.682, 0.32], [3.188, 3.682, 0.32], [0.0, 3.682, 0.32], [-3.188, 3.682, 2.277], [3.188, 3.682, 2.277], [0.0, 3.682, 2.277], [-1.594, 2.761, 2.917], [0.0, 0.0, 2.917], [1.594, 2.761, 2.917], [-1.593, 2.764, 4.859], [0.001, 0.003, 4.859], [1.595, 2.764, 4.859], [-3.188, 3.684, 5.513], [3.189, 3.684, 5.513], [0.0, 3.684, 5.513], [-3.188, 3.686, 7.449], [0.001, 3.686, 7.449], [-1.594, 0.925, 7.449], [-0.0, 0.004, 8.108], [1.594, 2.765, 8.108], [-1.594, 2.765, 8.108], [1.597, 2.766, 10.039], [0.003, 0.005, 10.039], [-1.592, 2.766, 10.039], [1.596, 0.925, 10.69], [0.002, 3.686, 10.69], [-1.592, 0.925, 10.69], [1.596, 0.93, 12.759], [0.001, 3.691, 12.759], [-1.593, 0.93, 12.759], [-0.0, 1.85, 14.31], [3.188, 1.85, 14.31], [-3.189, 1.85, 14.31], [0.0, 0.008, 14.314], [-1.594, 2.769, 14.314], [1.595, 2.769, 14.314], [1.594, 0.928, 15.964], [-1.594, 0.928, 15.964], [0.0, 3.689, 15.964], [1.594, 2.77, 17.592], [-1.594, 2.77, 17.592], [0.0, 0.009, 17.592], [3.188, 1.85, 17.592], [-0.0, 1.85, 17.592], [-3.189, 1.85, 17.592], [-1.594, 0.93, 19.227], [0.0, 3.691, 19.227], [1.594, 0.93, 19.227], [1.594, 2.772, 20.849], [-1.594, 2.772, 20.849], [0.0, 0.01, 20.849], [3.188, 1.852, 20.853], [-0.0, 1.852, 20.853], [-3.189, 1.852, 20.853]]}, "structure_relaxed_in_r2scan": {"lattice_angstrom": [[4.783, 2.761, 0.0], [-4.783, 2.761, 0.0], [1.595, 0.925, 36.802]], "species": ["Ta", "Ta", "Ta", "B", "B", "B", "B", "B", "B", "Ta", "Ta", "Ta", "N", "N", "N", "Ga", "Ga", "Ga", "N", "N", "N", "Ga", "Ga", "Ga", "N", "N", "N", "Ga", "Ga", "Ga", "N", "N", "N", "Ga", "Ga", "Ga", "N", "N", "N", "Ga", "Ga", "Ga", "N", "N", "N", "Ga", "Ga", "Ga", "N", "N", "N", "Ga", "Ga", "Ga", "N", "N", "N", "Ga", "Ga", "Ga", "N", "N", "N", "Ta", "Ta", "Ta", "B", "B", "B", "B", "B", "B", "Ta", "Ta", "Ta", "B", "B", "B", "B", "B", "B", "Ta", "Ta", "Ta", "B", "B", "B", "B", "B", "B"], "cartesian_positions_angstrom": [[1.594, 2.77, -14.395], [4.782, 2.77, -14.395], [-1.594, 2.77, -14.395], [-3.189, 3.682, -12.79], [-0.0, 3.682, -12.79], [3.188, 3.682, -12.79], [1.594, 4.6, -12.752], [-0.0, 1.839, -12.752], [-1.594, 4.6, -12.752], [-1.594, 2.756, -11.178], [1.594, 2.756, -11.178], [-0.0, 5.517, -11.178], [-3.189, 3.68, -10.029], [-0.0, 3.68, -10.029], [3.188, 3.68, -10.029], [1.594, 0.919, -8.099], [-0.0, 3.68, -8.099], [3.188, 3.68, -8.099], [-1.594, 2.76, -7.456], [-0.0, -0.002, -7.456], [1.594, 2.76, -7.456], [-1.594, 2.76, -5.509], [-0.0, -0.001, -5.509], [1.594, 2.76, -5.509], [-3.188, 3.681, -4.864], [3.188, 3.681, -4.864], [-0.0, 3.681, -4.864], [-3.188, 3.682, -2.917], [3.188, 3.682, -2.917], [0.0, 3.682, -2.917], [-1.594, 2.761, -2.277], [0.0, 0.0, -2.277], [1.594, 2.761, -2.277], [-1.594, 2.761, -0.32], [0.0, 0.0, -0.32], [1.594, 2.761, -0.32], [-3.188, 3.682, 0.32], [3.188, 3.682, 0.32], [0.0, 3.682, 0.32], [-3.188, 3.682, 2.277], [3.188, 3.682, 2.277], [0.0, 3.682, 2.277], [-1.594, 2.761, 2.917], [0.0, 0.0, 2.917], [1.594, 2.761, 2.917], [-1.594, 2.763, 4.869], [0.0, 0.001, 4.869], [1.594, 2.763, 4.869], [-3.188, 3.683, 5.508], [3.189, 3.683, 5.508], [0.0, 3.683, 5.508], [-3.188, 3.684, 7.461], [0.0, 3.684, 7.461], [-1.594, 0.923, 7.461], [0.0, 0.003, 8.098], [1.594, 2.764, 8.098], [-1.594, 2.764, 8.098], [1.595, 2.766, 10.058], [0.0, 0.005, 10.058], [-1.594, 2.766, 10.058], [1.595, 0.925, 10.682], [0.0, 3.686, 10.682], [-1.594, 0.925, 10.682], [1.595, 0.924, 12.787], [0.0, 3.685, 12.787], [-1.594, 0.924, 12.787], [0.0, 1.847, 14.308], [3.189, 1.847, 14.308], [-3.188, 1.847, 14.308], [0.0, 0.006, 14.316], [-1.594, 2.767, 14.316], [1.595, 2.767, 14.316], [1.595, 0.926, 15.974], [-1.594, 0.926, 15.974], [0.001, 3.688, 15.974], [1.595, 2.766, 17.569], [-1.594, 2.766, 17.569], [0.001, 0.004, 17.569], [3.189, 1.852, 17.568], [0.0, 1.852, 17.568], [-3.188, 1.852, 17.568], [-1.594, 0.933, 19.196], [0.001, 3.694, 19.196], [1.595, 0.933, 19.196], [1.595, 2.766, 20.791], [-1.594, 2.766, 20.791], [0.001, 0.004, 20.791], [3.189, 1.853, 20.818], [0.001, 1.853, 20.818], [-3.188, 1.853, 20.818]]}}], "notes_on_the_results": {"notes": ["in cell 1 the two interfaces together hold much more N than the semiconductor's formula gives, as the search could add and remove atoms; a real contact with less N to draw on could have another barrier", "the search could add or remove atoms at the chemical potentials given, as if from a reservoir, and the interface energy includes what that gained; had the two crystals been their only source, with pure elements left over, the same cells would give 1.53 J/m², or less if those elements reacted in turn"]}, "run_times": ["structure search with the learned potential PET-MAD, 3 runs (90 to 209 atoms): 442 to 872 s each on 16 vCPUs (AMD EPYC).", "r²SCAN relaxation in our DFT code (90 atoms): 141 s on 16 vCPUs (AMD EPYC).", "r²SCAN single point in our DFT code (90 atoms): 231 s on 16 vCPUs (AMD EPYC)."]}